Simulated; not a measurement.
{"formula": "Nb2MnCo9", "space_group": "P4/mmm", "property": "magnetic ground state among collinear orders", "method": {"name": "r²SCAN", "program": "dft", "known_error": "On metals of V to Ni other than oxides and halides in our tests, it told rightly whether a magnet has a net moment or is an antiferromagnet in 82 of 96, made strong magnets' net moments 14% too large on average, and gave moments to 13 of 22 that have no magnetic order. Its competing phases and elements may have used any of our builds. Put on one zero, their energies agreed within 0.13 meV per atom in nine of ten, but about one magnetic run in fifty ended in another state."}, "notes": ["The moments are spins alone, and a site's is that within a sphere whose radius is about 0.4 of its atom's shortest bond.", "A label such as Co1 counts that element's sites, in the structure's order.", "Moments that are too large can reverse the polarisation's sign, as they do in iron.", "r²SCAN puts the magnetic metals Cr, Fe and Co too low in energy beside many of their compounds, so one that has been made can seem unstable, most of all where that element is among its competing phases.", "In our tests r²SCAN made most magnetic metals' net moments too large, a few by over half. A weak moment can be several times too large, and even a large one may not be real."], "caution": "Some of these results are doubtful; see the notes after them.", "structure": {"cell": {"a": 3.598, "c": 11.027}, "sites": [["Nb", "2g", 0, 0, 0.3371], ["Mn", "1a", 0, 0, 0], ["Co", "1c", 0.5, 0.5, 0], ["Co", "2e", 0, 0.5, 0.5], ["Co", "2h", 0.5, 0.5, 0.3354], ["Co", "4i", 0, 0.5, 0.1626]], "relaxed_in": "r²SCAN", "starting_structure": "a calculated one from the Alexandria database"}, "values": {"magnetic_order": "ferromagnetic", "kind_of_order_is_decided_in_this_method": true, "net_moment_μB_per_formula_unit": 13.14, "magnetisation_T": 1.07, "site_moments_μB": {"Nb": -0.33, "Mn": 3.52, "Co1": 1.77, "Co2": 0.58, "Co3": 0.84, "Co4": 1.7}, "spin_polarisation_at_fermi_level_percent": -70, "list_of_orders": [{"order": "parallel spins", "energy_meV_per_magnetic_atom": 0}, {"order": "spins opposed in none of the Co4–Mn pairs at 2.54 Å, none of the Co1–Co4 pairs at 2.54 Å, none of the Co4–Co4 pairs at 3.60 Å and all at 7.44 Å", "energy_meV_per_magnetic_atom": 6.0}, {"order": "parallel spins on Mn, Co1 and Co4 with Co2 and Co3 opposed", "energy_meV_per_magnetic_atom": 26}, {"order": "spins opposed in all of the Co4–Mn pairs at 2.54 Å, none of the Co1–Co4 pairs at 2.54 Å, none of the Co4–Co4 pairs at 3.60 Å and none at 7.44 Å (1.3 μB on Co)", "energy_meV_per_magnetic_atom": 46}]}, "ground_state": {"method": "r²SCAN", "program": "dft", "energy_above_hull_meV_per_atom": 123}, "notes_on_the_results": {"notes": ["By their coarse meshes of k-points, the list's energies can be several meV off.", "The polarisation is averaged over about 0.1 eV, and is negative since it favours the minority spin.", "The opposed moments on Nb are too small to count in the order's name, and over 0.5 μB they would make it ferrimagnetic.", "This is the lowest state found from 27 collinear starts. The list's distances and energies, per Mn or Co atom, are from rougher runs with fewer k-points, on the structure relaxed from parallel spins. With the two compared states relaxed and with the full k-points, the best other state lies 5.7 meV per Mn or Co atom higher. The list leaves out further states, from +45 up."]}}